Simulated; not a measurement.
{"formula": "C16H26Cu2N4O12", "space_group": "P-1", "property": "band gap and magnetic moments under pressure", "method": {"name": "r²SCAN+rVV10, from cells of slightly less and more volume with the shape and atoms relaxed, at 0 K", "program": "dft", "known_error": "In our tests of r²SCAN on nine mostly stiff crystals without moments, the gap's dE/d ln V was on average 1.0 eV from the measured one and its dE/dP 7 meV per GPa, though a soft crystal's error per GPa can be many times that, and those tests say nothing of a magnet's slopes."}, "notes": ["Its molecules, chains or layers are only weakly bound to one another, so the modulus, and any slope per GPa, is rough.", "The remaining notes are on the crystal's structure and ground state.", "r²SCAN binds monovalent Cu in oxides too weakly against divalent Cu and the metal, by about 0.1 eV for each Cu atom in our test against measurement. So it makes Cu₂O unstable against CuO and Cu, though the real one is stable.", "Without a U, the gap in r²SCAN+rVV10 of a compound with moments on an open d shell can be several times too narrow.", "r²SCAN+rVV10 can choose the wrong magnetic order, or give one to a crystal that really has none."], "caution": "Some of these results are doubtful; see the notes after them.", "values": {"gap_slope_with_pressure_meV_per_GPa": -50.5, "gap_slope_with_log_volume_eV": 0.81, "least_direct_gap_slope_with_log_volume_eV": 0.8, "log_moment_slope_with_log_volume": null, "hydrostatic_bulk_modulus_GPa": 16.1}, "structure": {"cell": {"a": 7.106, "b": 7.856, "c": 10.83, "alpha": 77.81, "beta": 81.44, "gamma": 64.7}, "sites": [["N", "2i", 0.1314, 0.0824, 0.3478], ["N", "2i", 0.2423, 1.0107, 0.2463], ["H", "2i", 0.0141, 0.5811, 0.8502], ["H", "2i", 0.0254, 0.505, 0.7036], ["H", "2i", 0.1273, 0.1414, 0.5211], ["H", "2i", 0.1762, 0.6547, 0.3335], ["H", "2i", 0.253, 0.4298, 0.7861], ["H", "2i", 0.2551, 0.7346, 0.6711], ["H", "2i", 0.2895, 0.6613, 0.5422], ["H", "2i", 0.271, 0.1346, 0.6706], ["H", "2i", 0.3214, 0.3871, 0.071], ["H", "2i", 0.3763, 0.4934, 0.3935], ["H", "2i", 0.4017, 0.3192, 0.2295], ["H", "2i", 0.4525, 0.5024, 0.1284], ["H", "2i", 0.4751, 0.1161, 0.8462], ["Cu", "2i", 0.0829, 1.0101, 0.0927], ["C", "2i", 0.052, 0.2932, 0.8708], ["C", "2i", 0.0863, 0.463, 0.7968], ["C", "2i", 0.2305, 0.0788, 0.4432], ["C", "2i", 0.3511, 0.775, 0.9125], ["C", "2i", 0.4493, 0.9358, 0.2412], ["C", "2i", 0.4489, 1.0011, 0.4455], ["C", "2i", 0.4414, 0.3672, 0.1312], ["C", "2i", 0.4395, 0.0731, 0.6608], ["O", "2i", 0.0327, 0.7831, 0.1828], ["O", "2i", 0.1122, 0.2339, 0.9818], ["O", "2i", 0.1976, 0.8223, 0.847], ["O", "2i", 0.2332, 0.5825, 0.4138], ["O", "2i", 0.3423, 0.8372, 0.0127], ["O", "2i", 0.3613, 0.6736, 0.6082]], "relaxed_in": "r²SCAN+rVV10", "starting_structure": "a measured one from the Crystallography Open Database"}, "ground_state": {"method": "r²SCAN+rVV10", "program": "dft", "energy_above_hull_meV_per_atom": 198, "band_gap_eV": 1.3, "magnetic_order": "antiferromagnetic"}, "notes_on_the_results": {"notes": ["With 2% less and more volume (steps of 0.02 in ln V), and the shape and atoms relaxed, in the same magnetic order, the pressure changes by +0.36 and −0.29 GPa, which is a bulk modulus of 16.1 GPa. Each 1% of volume changes a by 0.14%, b by 0.30% and c by 0.39%, and the angles too.", "The r²SCAN+rVV10 gap changes by −15 meV when squeezed and by +18 meV when stretched, so dE/d ln V is 0.81 eV and dE/dP is −50.5 meV per GPa.", "The gap stays direct, so the least direct gap has nearly the same slope.", "The moments are too weak for a slope, at 0.037 μB per atom. From the squeezed cell to the stretched one, the integral of the spin density's size is 0.037, 0.037 and 0.037 μB per atom.", "A slope of under 1 eV in the volume is within the method's error, so even its sign is unsure.", "The remaining notes are on the crystal's structure and ground state.", "Its volume ends 8% smaller than in the measured structure from which it began. The calculation leaves out thermal and zero-point expansion."]}, "run_times": {"this_property": ["r²SCAN+rVV10 relaxation in a fixed cell, 11 runs (60 atoms, 90 k-points, spin-polarised): from 1.9 min (1 step) to 7.7 min (10 steps) on 16 vCPUs (AMD EPYC), summing to 56 min.", "r²SCAN+rVV10 single point with band energies, 3 runs (60 atoms, 90 k-points, spin-polarised): from 1.9 min (bands at 54 k-points) to 2.2 min (bands at 38 k-points) on 16 vCPUs (AMD EPYC), summing to 6.2 min.", "Together these used 17 vCPU-hours."]}}